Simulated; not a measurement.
{"formula": "Hf2In3", "space_group": "Fdd2", "property": "electric field gradients and quadrupole couplings", "method": {"name": "r²SCAN", "program": "dft", "known_error": "In our tests on 74 crystals, 83 quadrupole couplings of various elements lay typically 10% from the measured ones, and within 25% four times in five, though small ones can be far off."}, "notes": ["The gradients are for atoms at rest. Vzz is the tensor's principal value of largest size. A coupling is the size of eQVzz/h, for the isotope's tabulated quadrupole moment Q (Stone, IAEA, INDC(NDS)-0833, 2021). A site's number counts its element's sites in the structure's order.", "Spin–orbit coupling is left out, which can move the gradients at and beside Hf and In. In our tests it moved some heavy elements' by next to nothing, and Bi's in Bi₂Se₃ by over half."], "caution": "Some of these results are doubtful; see the notes after them.", "values": {"sites": {"Hf": {"Vzz_1e21_V_per_m2": -11.4, "asymmetry": 0.44, "isotope": "177Hf", "quadrupole_coupling_size_MHz": 933, "highest_NQR_line_MHz": 196}, "In1": {"Vzz_1e21_V_per_m2": 14.8, "asymmetry": 0.79, "Vzz_axis": "along c", "isotope": "115In", "quadrupole_coupling_size_MHz": 275, "highest_NQR_line_MHz": 43.5}, "In2": {"Vzz_1e21_V_per_m2": 13.6, "asymmetry": 0.93, "Vzz_axis": "at 28° to its shortest bond (to In)", "isotope": "115In", "quadrupole_coupling_size_MHz": 254, "highest_NQR_line_MHz": 39.2}}}, "structure": {"cell": {"a": 10.284, "b": 14.589, "c": 5.798}, "sites": [["Hf", "16b", 0.0497, 0.1984, 0], ["In", "8a", 0, 0, 0.0885], ["In", "16b", 0.0604, 0.1075, 0.523]], "relaxed_in": "r²SCAN", "starting_structure": "a calculated one from the Alexandria database"}, "ground_state": {"method": "r²SCAN", "program": "dft", "energy_above_hull_meV_per_atom": 58, "magnetic_order": "none"}, "notes_on_the_results": {"notes": ["By Löwdin's projections, In1's p orbital along the axis of Vzz holds 0.63 electrons, and the two across it 0.81 each on average; In2's p orbital along the axis of Vzz holds 0.62 electrons, and the two across it 0.83 each on average. These counts move charge from anions to cations, so they compare only between sites with like neighbours, and to about 0.03 electron. In our tests such counts followed large changes of a gradient, but not always those of about 10%.", "At Hf, a coarser mesh of k-points may change the gradient by up to a quarter, or by 0.04 × 10²¹ V/m² where it is small.", "Where the asymmetry is near 1, Vzz's sign and axis say little.", "The remaining notes are on the crystal's structure and ground state.", "Another structure of this formula, one from Alexandria in space group P4/m, lies 55 meV per atom below the crystal."]}, "run_times": {"this_property": ["r²SCAN single point with electric field gradients, 2 runs (10 atoms): 59 s (1,152 k-points) and 1.7 min (1,920 k-points) on 16 vCPUs (Intel Xeon).", "r²SCAN single point (10 atoms, 480 k-points): 2.1 min on 4 vCPUs (Intel Xeon).", "Together these used 52 vCPU-minutes."]}}